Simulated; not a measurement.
{"formula": "Zn", "space_group": "P6_3/mmc", "property": "the elastic constants, and the bulk, shear and Young's moduli", "method": {"name": "small strains, starting from the crystal as relaxed in RPBE", "program": "our DFT code", "run_in": "RPBE", "as_run": ["Our DFT code strained the relaxed crystal, in RPBE."], "by_quantity": ["bulk modulus: RPBE, Hill's mean"], "in_general": "The cell is strained slightly along each independent direction, its atoms are relaxed, and the elastic constants are read from the stresses, in the ground state's own method and magnetic order. The moduli are Hill's means for a dense polycrystal at 0 K. They say how a perfect crystal gives at first, and nothing of when it yields or breaks. Our DFT code, VASP or ABINIT gives the forces and stresses, and our own scripts fit the constants to them. Outside our DFT code they also relax the atoms, and they correct VASP's stress for its cutoff."}, "notes": ["Our DFT code strained the relaxed crystal, in RPBE."], "caution": "Some of these results are doubtful; see the notes after them.", "values": {"bulk_modulus_in_GPa": 55, "shear_modulus_in_GPa": 34, "Young's_modulus_in_GPa": 84}, "structure": {"cell": {"a": 2.675, "c": 5.172}, "sites": [["Zn", "2c", "1/3", "2/3", 0.25]], "relaxed_in": "RPBE", "starting_structure": "a measured one from the Crystallography Open Database"}, "notes_on_the_results": {"notes": ["Elastic constants in GPa (atoms relaxed under strains of about 2%, x along a and y in the plane of a and b): C₁₁ = 151, C₁₂ = 37.2, C₁₃ = 38.1, C₃₃ = 47.1, C₄₄ = 28.1.", "A polycrystal, by Hill's mean: bulk modulus 54.9 GPa, shear modulus 33.8 GPa, Young's modulus 84.1 GPa, Poisson's ratio 0.24. The crystal is so anisotropic that the mean is only a rough guide, since Reuss's and Voigt's bounds put the bulk modulus between 45.9 and 63.9 GPa."]}, "run_times": {"this_calculation": ["Our DFT code, RPBE relaxation in a fixed cell for the elastic constants, 2 runs (2 atoms, 14,400 k-points, 1 step): 7 s each on 4 vCPUs (Intel Xeon).", "Our DFT code, RPBE relaxation in a fixed cell for the elastic constants, 2 runs (2 atoms, 14,400 k-points): 8 s (1 step) and 15 s (2 steps) on 16 vCPUs.", "Together these used 7.1 vCPU-minutes."]}}